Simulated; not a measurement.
{"formula": "YNbSn", "space_group": "P4/nmm", "property": "relaxed structure and formation energy", "method": {"name": "r²SCAN", "program": "dft", "known_error": "On alloys and other crystals with few anions or none in our tests, it missed measured formation enthalpies by 0.05 eV per atom and volumes by 1.5% on average. Its competing phases and elements may have used any of our builds. Put on one zero, their energies agreed within 0.13 meV per atom in nine of ten, but about one magnetic run in fifty ended in another state."}, "notes": ["A learned potential took the relaxation's first steps, and DFT finished it. No distortion of lower symmetry was looked for, except any that an order of spins or orbitals brings, so the crystal may be unstable against one.", "The values with spin–orbit coupling rest on a further run, with no atom moved and the spins started along c. All the others leave it out.", "The hull is built from a list of measured and predicted phases of these elements, in the same method. Most of those were relaxed by a learned potential and then loosely by DFT, which in a few left the potential's cell as it was.", "In our tests the cohesive energies of 22 transition metals missed by 0.4 eV per atom on average, and a compound carries its elements' errors in proportion.", "The states at the Fermi level are averaged over about 0.1 eV.", "Our list of phases has no other structure of this formula, so none was compared.", "r²SCAN puts grey tin, the reference for Sn, about 0.1 eV per atom too far below white tin, the metal (against the real difference in Mehl et al., arXiv:2010.07168). So a metal's formation energy can be about 0.1 eV too high for each Sn atom, as our fit to measured intermetallics also finds, with a wide scatter. That changes its energy above the hull only where elemental Sn is a competing phase.", "r²SCAN can give a metal moments that are too large, or that the real one lacks, and can choose the wrong order."], "values": {"formation_energy_eV_per_atom": -0.546, "energy_above_hull_meV_per_atom": 49, "cohesive_energy_eV_per_atom": 5.15, "band_gap_eV": 0.0, "states_at_fermi_level_per_eV_per_atom": 0.4, "unenhanced_sommerfeld_coefficient_mJ_per_K2_per_mol_of_atoms": 0.95, "density_g_per_cm3": 6.93, "volume_Å3_per_atom": 24.0, "magnetic_order": "ferromagnetic", "kind_of_order_is_decided_in_this_method": true, "net_moment_μB_per_formula_unit": 0.64, "formation_energy_with_spin_orbit_eV_per_atom": -0.549, "band_gap_with_spin_orbit_eV": 0.0, "states_at_fermi_level_with_spin_orbit_per_eV_per_atom": 0.4, "dimensions_of_bonding": 3, "is_polar": false, "nearest_neighbours_Å": {"Nb–Sn": 2.92, "Y–Sn": 3.08}, "neighbours": {"Y": "5 Sn (4 at 3.08 and 1 at 3.28 Å), 4 Nb at 3.56 Å and 4 Y at 3.84 Å", "Nb": "4 Sn at 2.92 Å, 4 Nb at 2.96 Å and 4 Y at 3.56 Å", "Sn": "4 Nb at 2.92 Å and 5 Y (4 at 3.08 and 1 at 3.28 Å)"}, "lowest_mixture_of_other_formulas": [{"formula": "Y5Sn4", "space_group": "Pnma", "share_of_atoms": 0.6, "formation_energy_eV_per_atom": -0.891, "structure_is_from": "the Materials Project"}, {"formula": "Nb3Sn", "space_group": "Pm-3n", "share_of_atoms": 0.267, "formation_energy_eV_per_atom": -0.226, "structure_is_from": "the Materials Project"}, {"formula": "Nb", "share_of_atoms": 0.133}], "energy_above_that_mixture_meV_per_atom": 49}, "structure": {"origin_choice": 2, "cell": {"a": 4.192, "c": 8.197}, "sites": [["Y", "2c", 0.25, 0.25, 0.3508], ["Nb", "2a", 0.75, 0.25, 0], ["Sn", "2c", 0.25, 0.25, 0.7514]], "relaxed_in": "r²SCAN", "before_relaxation": {"source": "a calculated one from the Alexandria database", "space_group": "P4/nmm", "origin_choice": 2, "cell": {"a": 4.207, "c": 8.166}, "sites": [["Y", "2c", 0.25, 0.25, 0.3497], ["Nb", "2a", 0.75, 0.25, 0], ["Sn", "2c", 0.25, 0.25, 0.7486]]}}, "notes_on_the_results": {"notes": ["The formation energy is relative to hcp Y (ferromagnetic in r²SCAN, unlike the real metal; the moments lower that metal by about 40 meV per Y atom), bcc Nb and grey Sn."]}, "run_times": {"relaxation_and_ground_state": ["The learned potential PET-MAD, first guess at the structure, which DFT may not use (6 atoms): 13 s on 4 vCPUs (Intel Xeon).", "r²SCAN single point, 10 runs: from 7 s (6 atoms, 294 k-points, light settings) to 24 s (12 atoms, 196 k-points, spin-polarised, light settings) on 4 vCPUs (AMD EPYC), summing to 2.2 min.", "r²SCAN single point, 4 runs (spin-polarised): from 12 s (12 atoms, 192 k-points, light settings) to 40 s (24 atoms, 96 k-points, light settings) on 16 vCPUs (AMD EPYC), summing to 85 s.", "r²SCAN relaxation (6 atoms, 294 k-points, spin-polarised, 6 steps): 9 s on 16 vCPUs (AMD EPYC).", "r²SCAN single point with band energies (6 atoms, 576 k-points, bands at 160 k-points, spin-polarised): 16 s on 16 vCPUs (AMD EPYC).", "r²SCAN single point with density of states (6 atoms, 128 k-points, 1,024-point k-mesh for the density of states, spin-polarised): 24 s on 4 vCPUs (AMD EPYC).", "r²SCAN+SOC single point with density of states (6 atoms, 128 k-points, 1,024-point k-mesh for the density of states): 18 s on 16 vCPUs (AMD EPYC).", "Together these used 46 vCPU-minutes."]}}